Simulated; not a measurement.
{"material": "amorphous SiO₂/largely crystalline HfO₂ with an oxide layer of 75% Zr and 25% Ti", "family": "dipole layers between amorphous silica and largely crystalline hafnia", "design": {"dopant": "Zr", "codopant": "Ti", "share": 25}, "added_cations_1e14_per_cm2": {"Ti": 1.81, "Zr": 5.44}, "method": "Learned potentials made this structure. NEP89 quenched the two films, and PET-MAD relaxed them, and then, with every mass set to 25 u, melted the middle of the stack at 5000 K, held it at 3200 K for 4.5 ps, cooled it to 1400 K in 9 ps and then to 100 K, and relaxed it. r²SCAN at 500 eV (PAW, Γ point, dipole correction) then relaxed it for up to 12 steps, towards 0.12 eV/Å. Atoms tagged 0 stayed where the potentials put them, and those tagged 2 moved as one body. The undoped stacks' and crystalline oxides' values were calculated beforehand in the DFT code, with the same PAW files. A threshold shift is the vacuum step of a blank, which is the same stack with a layer of HfO₂, less this stack's.", "check_against_measurements": "This method missed its check: for six elements, differences between mean shifts were 0.32 V off, where 0.25 was allowed and predicting no change gives 0.44. That supports a large change's direction, and not its size. The other quantities are unchecked. Measured with Ti alone, in other stacks: about +0.25 V for 1 nm of its oxide (Maeng et al., Applied Physics Letters 96, 082905, 2010). No measured shift was compared for Zr.", "limits": "There is no silicon channel, gate metal or fixed charge, and the layer was put at the interface by hand. The potentials have no explicit long-range electrostatics. PET-MAD's energies favour large dipoles more than r²SCAN's do, so it probably exaggerates differences between layers. The slab's free faces can set its gap. The melt's height is fixed by an assumed volume for each oxide, which the added thickness mostly repeats.", "note": "This is one small glass. Its step scatters from glass to glass by 0.6 to 1.2 V, depending on the layer, so only the mean of many is a prediction. A state's shares are as the DFT code divides it among the atoms, and another division would give other shares.", "zero_of_the_shifts": "The blank only adds HfO₂ to HfO₂, which should shift nothing, yet its vacuum step lies 0.26 ± 0.05 V from that of the stack with no layer, for an unknown cause. So the zero of these shifts is unsure by about that much, and those from the blank were mostly more negative than the measured ones. This layer's mean shift is negative from the blank and positive from the stack with no layer, so the calculation doesn't show which way it moves a threshold.", "threshold_shift_of_all_cells_V": {"mean": -0.047, "standard_error": 0.061, "cells": 127, "mean_from_the_stack_with_no_layer": 0.218}, "r2SCAN": {"vacuum_step_hafnia_less_silica_eV": -1.699, "slab_gap_eV": 4.256, "highest_filled_state_shares": {"Si": 0.0, "O": 0.95, "Hf": 0.03, "Zr": 0.02, "Ti": 0.0}, "lowest_empty_state_shares": {"Si": 0.01, "O": 0.23, "Hf": 0.02, "Zr": 0.05, "Ti": 0.69}, "threshold_shift_V": -0.218, "largest_force_left_eV_per_angstrom": 0.118, "dopants": {"Ti": {"effective_coordination_number": 3.92, "oxygen_bond_angstrom": 1.825, "share_of_its_oxygens_on_Si": 0.43, "share_of_its_oxygens_on_Hf": 0.14}, "Zr": {"effective_coordination_number": 4.43, "oxygen_bond_angstrom": 2.04, "share_of_its_oxygens_on_Si": 0.39, "share_of_its_oxygens_on_Hf": 0.43}}, "Si_O_Si_bridges": 41, "oxygens_on_one_Si": 14, "O_O_bonds": 0}, "structure_from_the_learned_potentials": {"cell_angstrom": [10.5, 10.5, 29.0], "elements": "Si Si O O Si O Si O O O O O Si O O O Si O O O O Si O O Si O O O O O Si O O O O O O Si O O Si O O O Si O O O O O O Si O Si O O O Si O Si Si O Si Si Si Si Si O Si O Si O O O O Hf O Hf O O Hf O O Hf Hf Hf O Hf Hf O Hf O O O O O O O O Hf Hf O O O Hf Hf O Hf O O O O O Hf O O Hf Hf O O O Hf O O O O O Hf O O O Hf Hf O O O O Hf Hf Hf O O O O Zr Ti Zr Zr O O O O O O O O Zr O O O Zr O O O Ti O O Zr", "tags": "111011001010100101001111001110011000111011100111001000000111101000000110222122221111121121111222212122212212221121122211112111211122212211212121111111111111111111111111", "positions_angstrom": [[0.006, 7.84, 11.227], [10.214, 4.866, 11.386], [9.566, 7.745, 9.918], [8.092, 8.083, 7.731], [0.204, 2.908, 9.092], [9.768, 8.433, 12.574], [3.524, 4.917, 7.756], [3.116, 3.634, 6.812], [3.511, 10.35, 10.903], [4.098, 6.416, 5.265], [4.656, 3.075, 11.384], [0.769, 2.7, 5.835], [2.451, 9.457, 11.794], [2.774, 8.664, 6.234], [2.64, 6.227, 7.397], [7.856, 1.589, 9.427], [5.498, 5.743, 5.897], [0.34, 4.295, 9.955], [1.29, 6.825, 5.309], [4.812, 10.078, 5.828], [5.209, 8.767, 9.921], [4.524, 4.489, 10.64], [0.452, 6.321, 11.572], [7.521, 3.233, 17.807], [6.309, 0.128, 6.023], [5.06, 5.32, 7.403], [7.278, 5.972, 15.04], [3.794, 5.605, 11.556], [3.592, 4.448, 9.292], [6.863, 2.955, 7.466], [2.055, 2.389, 6.792], [5.322, 1.2, 9.555], [5.828, 7.856, 12.803], [10.346, 6.828, 7.65], [1.585, 2.335, 8.35], [8.13, 5.674, 8.744], [1.902, 0.165, 12.69], [8.678, 1.466, 10.806], [7.648, 2.161, 11.87], [6.619, 6.899, 5.841], [1.243, 0.498, 14.111], [10.141, 1.945, 10.276], [7.104, 7.305, 10.702], [3.594, 10.123, 8.264], [2.75, 7.057, 6.004], [8.595, 5.121, 11.226], [6.061, 4.915, 10.259], [9.002, 0.014, 11.428], [6.418, 1.572, 5.263], [9.166, 7.465, 5.409], [7.898, 9.939, 13.933], [3.431, 10.082, 6.657], [10.021, 4.987, 5.898], [7.791, 7.989, 6.123], [2.642, 0.963, 6.293], [6.151, 4.342, 5.289], [6.517, 0.387, 7.608], [6.122, 8.494, 11.312], [1.276, 8.794, 10.878], [4.482, 10.201, 9.605], [2.844, 5.553, 16.687], [9.66, 3.036, 7.819], [7.429, 5.753, 10.273], [9.029, 7.041, 8.57], [10.364, 6.546, 6.039], [6.956, 3.012, 5.833], [6.589, 1.735, 8.493], [8.534, 3.008, 5.436], [9.867, 3.431, 6.244], [10.463, 3.962, 12.709], [9.158, 9.903, 12.92], [7.341, 9.453, 5.57], [5.984, 7.396, 23.73], [8.376, 9.145, 21.723], [3.176, 0.396, 23.678], [5.639, 3.995, 18.351], [5.655, 2.146, 21.919], [9.793, 0.392, 22.208], [5.983, 0.396, 23.731], [3.126, 9.147, 21.721], [0.222, 7.382, 18.48], [4.247, 0.344, 19.953], [1.741, 3.895, 19.724], [2.889, 2.114, 19.505], [0.271, 3.843, 18.224], [7.127, 9.145, 23.308], [1.728, 7.358, 19.84], [8.155, 2.313, 19.618], [4.542, 7.396, 22.204], [2.773, 4.123, 15.952], [2.811, 9.17, 19.659], [9.669, 2.176, 18.332], [6.7, 9.124, 18.021], [5.655, 5.645, 21.918], [3.126, 2.147, 21.721], [0.734, 0.393, 23.734], [3.126, 5.649, 21.722], [3.934, 0.367, 16.447], [8.424, 3.897, 23.682], [8.127, 5.672, 19.63], [1.879, 5.643, 23.309], [5.983, 3.897, 23.732], [0.404, 9.144, 21.921], [1.719, 0.352, 19.753], [7.129, 5.645, 23.309], [1.879, 2.144, 23.309], [6.903, 3.98, 20.013], [7.128, 2.145, 23.309], [0.734, 3.894, 23.737], [3.174, 3.896, 23.677], [6.728, 5.744, 17.972], [4.329, 7.253, 19.984], [8.376, 2.147, 21.724], [5.614, 7.438, 18.274], [4.141, 8.991, 18.137], [3.176, 7.396, 23.68], [9.791, 7.394, 22.209], [4.543, 3.897, 22.204], [9.555, 9.009, 18.236], [9.547, 7.33, 20.12], [9.658, 0.429, 16.492], [2.898, 5.607, 19.674], [0.404, 5.644, 21.922], [9.53, 5.733, 18.102], [1.873, 5.475, 13.804], [6.372, 1.023, 16.422], [0.403, 2.144, 21.924], [5.402, 0.241, 18.061], [4.51, 2.247, 18.129], [7.029, 7.445, 19.81], [0.735, 7.394, 23.733], [1.88, 9.142, 23.308], [9.792, 3.893, 22.21], [1.674, 1.997, 14.554], [8.425, 7.396, 23.683], [8.425, 0.394, 23.681], [1.594, 9.033, 17.83], [8.081, 9.264, 19.583], [4.543, 0.397, 22.206], [0.178, 0.418, 18.23], [5.654, 9.147, 21.918], [10.207, 4.104, 16.121], [8.376, 5.648, 21.724], [6.978, 0.662, 19.407], [8.139, 0.852, 15.393], [5.92, 7.081, 14.522], [4.546, 2.203, 15.695], [7.834, 4.287, 16.028], [8.115, 2.767, 14.877], [2.654, 6.99, 16.004], [1.73, 9.855, 15.137], [3.007, 8.234, 12.718], [5.122, 1.728, 13.907], [10.128, 0.422, 13.808], [5.686, 3.778, 16.218], [4.094, 5.606, 17.843], [0.925, 3.878, 14.5], [9.477, 0.361, 20.036], [1.575, 2.104, 17.933], [5.201, 7.939, 16.03], [5.761, 1.527, 12.016], [9.536, 4.008, 20.029], [4.54, 5.971, 14.23], [1.606, 5.635, 17.852], [3.209, 6.386, 13.062], [6.311, 10.091, 11.654], [4.254, 3.997, 20.011], [3.084, 8.972, 16.254]]}, "structure_after_r2SCAN": {"cell_angstrom": [10.5, 10.5, 29.0], "elements": "Si Si O O Si O Si O O O O O Si O O O Si O O O O Si O O Si O O O O O Si O O O O O O Si O O Si O O O Si O O O O O O Si O Si O O O Si O Si Si O Si Si Si Si Si O Si O Si O O O O Hf O Hf O O Hf O O Hf Hf Hf O Hf Hf O Hf O O O O O O O O Hf Hf O O O Hf Hf O Hf O O O O O Hf O O Hf Hf O O O Hf O O O O O Hf O O O Hf Hf O O O O Hf Hf Hf O O O O Zr Ti Zr Zr O O O O O O O O Zr O O O Zr O O O Ti O O Zr", "tags": "111011001010100101001111001110011000111011100111001000000111101000000110222122221111121121111222212122212212221121122211112111211122212211212121111111111111111111111111", "positions_angstrom": [[0.102, 7.878, 11.129], [10.258, 4.921, 11.288], [9.568, 7.798, 9.892], [8.092, 8.083, 7.731], [0.214, 2.917, 9.07], [9.955, 8.492, 12.514], [3.524, 4.917, 7.756], [3.116, 3.634, 6.812], [3.605, 10.387, 10.884], [4.098, 6.416, 5.265], [4.63, 3.134, 11.375], [0.769, 2.7, 5.835], [2.474, 9.53, 11.709], [2.774, 8.664, 6.234], [2.64, 6.227, 7.397], [7.865, 1.587, 9.404], [5.498, 5.743, 5.897], [0.352, 4.334, 9.867], [1.29, 6.825, 5.309], [4.812, 10.078, 5.828], [5.249, 8.78, 9.814], [4.556, 4.537, 10.608], [0.51, 6.356, 11.451], [7.728, 3.459, 17.524], [6.309, 0.128, 6.023], [5.06, 5.32, 7.403], [7.506, 6.13, 14.76], [3.964, 5.772, 11.471], [3.589, 4.463, 9.295], [6.863, 2.955, 7.466], [2.055, 2.389, 6.792], [5.318, 1.246, 9.524], [5.708, 7.911, 12.67], [10.346, 6.828, 7.65], [1.585, 2.335, 8.35], [8.13, 5.674, 8.744], [1.813, 0.28, 12.457], [8.706, 1.456, 10.765], [7.693, 2.141, 11.845], [6.619, 6.899, 5.841], [1.248, 0.664, 13.905], [10.16, 1.977, 10.272], [7.112, 7.297, 10.682], [3.594, 10.123, 8.264], [2.75, 7.057, 6.004], [8.631, 5.15, 11.211], [6.114, 4.864, 10.224], [9.023, -0.029, 11.304], [6.418, 1.572, 5.263], [9.166, 7.465, 5.409], [7.993, 9.893, 13.835], [3.431, 10.082, 6.657], [10.021, 4.987, 5.898], [7.791, 7.989, 6.123], [2.642, 0.963, 6.293], [6.151, 4.342, 5.289], [6.517, 0.387, 7.608], [6.139, 8.525, 11.207], [1.395, 8.789, 10.736], [4.524, 10.222, 9.559], [3.036, 5.781, 16.386], [9.66, 3.036, 7.819], [7.448, 5.747, 10.26], [9.029, 7.041, 8.57], [10.364, 6.546, 6.039], [6.956, 3.012, 5.833], [6.589, 1.735, 8.493], [8.534, 3.008, 5.436], [9.867, 3.431, 6.244], [10.56, 4.025, 12.598], [9.234, 9.915, 12.805], [7.341, 9.453, 5.57], [6.162, 7.655, 23.422], [8.555, 9.404, 21.415], [3.355, 0.654, 23.37], [5.834, 4.23, 18.056], [5.833, 2.405, 21.611], [9.972, 0.651, 21.9], [6.162, 0.655, 23.423], [3.305, 9.406, 21.413], [0.403, 7.627, 18.183], [4.424, 0.594, 19.655], [1.928, 4.154, 19.441], [3.064, 2.364, 19.204], [0.449, 4.101, 17.973], [7.306, 9.404, 23.0], [1.904, 7.601, 19.547], [8.334, 2.552, 19.32], [4.72, 7.655, 21.896], [2.936, 4.305, 15.721], [2.991, 9.408, 19.359], [9.889, 2.428, 18.091], [6.888, 9.373, 17.725], [5.833, 5.904, 21.61], [3.304, 2.406, 21.413], [0.913, 0.651, 23.426], [3.304, 5.908, 21.414], [4.063, 0.574, 16.19], [8.603, 4.156, 23.374], [8.305, 5.921, 19.327], [2.058, 5.902, 23.001], [6.162, 4.156, 23.424], [0.583, 9.403, 21.613], [1.903, 0.598, 19.455], [7.307, 5.904, 23.001], [2.058, 2.402, 23.001], [7.089, 4.217, 19.722], [7.307, 2.404, 23.001], [0.912, 4.153, 23.429], [3.353, 4.154, 23.369], [6.903, 5.975, 17.701], [4.505, 7.503, 19.687], [8.554, 2.406, 21.416], [5.803, 7.677, 17.975], [4.319, 9.214, 17.839], [3.354, 7.655, 23.372], [9.97, 7.652, 21.901], [4.721, 4.156, 21.896], [9.747, 9.256, 17.936], [9.729, 7.594, 19.817], [9.749, 0.708, 16.261], [3.089, 5.86, 19.368], [0.582, 5.902, 21.614], [9.722, 5.988, 17.818], [2.047, 5.62, 13.582], [6.503, 1.268, 16.176], [0.582, 2.403, 21.616], [5.579, 0.461, 17.79], [4.677, 2.486, 17.83], [7.221, 7.697, 19.508], [0.914, 7.652, 23.426], [2.059, 9.401, 23.0], [9.97, 4.152, 21.902], [1.749, 2.141, 14.327], [8.603, 7.655, 23.375], [8.604, 0.653, 23.373], [1.781, 9.269, 17.549], [8.273, 9.506, 19.277], [4.722, 0.656, 21.898], [0.362, 0.67, 17.942], [5.832, 9.405, 21.61], [10.332, 4.303, 15.884], [8.554, 5.907, 21.416], [7.162, 0.905, 19.118], [8.233, 0.991, 15.132], [6.069, 7.163, 14.362], [4.643, 2.449, 15.5], [8.045, 4.427, 15.719], [8.263, 2.901, 14.586], [2.832, 7.211, 15.681], [1.761, 10.06, 14.952], [3.026, 8.41, 12.741], [5.181, 1.788, 13.756], [10.124, 0.567, 13.633], [5.872, 3.977, 15.95], [4.277, 5.842, 17.535], [1.087, 4.032, 14.313], [9.662, 0.6, 19.739], [1.771, 2.358, 17.638], [5.418, 8.088, 15.823], [5.782, 1.562, 11.897], [9.718, 4.275, 19.739], [4.705, 6.013, 14.194], [1.798, 5.882, 17.546], [3.419, 6.563, 12.988], [6.354, 10.111, 11.557], [4.442, 4.252, 19.707], [3.212, 9.207, 15.967]]}, "run_times": ["melt and quench of 2 cells with the learned potential PET-MAD, 64 runs (168 atoms): 2,771 to 4,837 s each on 4 vCPUs (AMD EPYC, Intel Xeon).", "r²SCAN relaxation, 128 runs (168 atoms): 106 to 725 s each on 16 vCPUs (AMD EPYC, Intel Xeon).", "HSE06 single point, 4 runs (168 atoms): 511 to 561 s each on 16 vCPUs (AMD EPYC)."]}